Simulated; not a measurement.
{"formula": "Y4PtTe3", "space_group": "Cmmm", "property": "electric field gradients and quadrupole couplings", "method": {"name": "r²SCAN+rVV10", "program": "dft", "known_error": "These runs use's own PAW data, which differ from the ground state's."}, "notes": ["The gradients are for atoms at rest. Vzz is the tensor's principal value of largest size. A site's number counts its element's sites in the structure's order.", "Spin–orbit coupling is left out, which can move the gradients at and beside Pt and Te. In our tests it moved some heavy elements' by next to nothing, and Bi's in Bi₂Se₃ by over half.", "We haven't compared a gradient at Pt with measurement, so the known error doesn't cover it."], "caution": "Some of these results are doubtful; see the notes after them.", "structure": {"cell": {"a": 8.827, "b": 12.256, "c": 4.183}, "sites": [["Y", "4g", 0.2867, 0, 0], ["Y", "4j", 0, 0.2657, 0.5], ["Pt", "2c", 0.5, 0, 0.5], ["Te", "2d", 0, 0, 0.5], ["Te", "4e", 0.25, 0.25, 0]], "relaxed_in": "r²SCAN+rVV10", "starting_structure": "a calculated one from the Alexandria database"}, "values": {"sites": {"Y1": {"Vzz_1e21_V_per_m2": -1.41, "asymmetry": 0.71}, "Y2": {"Vzz_1e21_V_per_m2": -3.92, "asymmetry": 0.24}, "Pt": {"Vzz_1e21_V_per_m2": -29.0, "asymmetry": 0.41, "Vzz_axis": "along b (towards a neighbouring Y)"}, "Te1": {"Vzz_1e21_V_per_m2": -6.74, "asymmetry": 0.01}, "Te2": {"Vzz_1e21_V_per_m2": -3.1, "asymmetry": 0.96}}}, "ground_state": {"method": "r²SCAN+rVV10", "program": "dft", "energy_above_hull_meV_per_atom": 46, "magnetic_order": "none"}, "notes_on_the_results": {"notes": ["By Löwdin's projections in the DFT code, Pt's d orbitals hold 8.97 electrons, and dxy + dx²−y² − (dxz + dyz)/2 − dz² is +0.03, with z along the axis of Vzz. These counts move charge from anions to cations, so they compare only between sites with like neighbours, and to about 0.03 electron. A positive imbalance makes Vzz more positive, but uneven p orbitals, which aren't counted, often outweigh it.", "The gradient at Pt is what is left of large parts that cancel.", "At Y1, Y2, Te1 and Te2, a coarser mesh of k-points may change the gradient by up to a quarter, or by 0.04 × 10²¹ V/m² where it is small.", "Where the asymmetry is near 1, Vzz's sign and axis say little."]}, "run_times": {"this_property": ["r²SCAN+rVV10 single point with electric field gradients (8 atoms, 1,920 k-points): 65 s on 4 vCPUs (Intel Xeon).", "r²SCAN+rVV10 single point with electric field gradients on a coarser k-mesh as a check (8 atoms, 864 k-points): 37 s on 4 vCPUs (Intel Xeon).", "r²SCAN+rVV10 single point (8 atoms, 384 k-points): 76 s on 4 vCPUs (Intel Xeon).", "Together these used 12 vCPU-minutes."]}}